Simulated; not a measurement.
{"formula": "WFeCo", "space_group": "Imma", "property": "magnetic moments under pressure", "method": {"name": "r²SCAN, from cells of slightly less and more volume with the shape and atoms relaxed, at 0 K", "program": "dft", "known_error": "In our tests of r²SCAN on three strongly magnetic metals, the net moment's fall with pressure was within 12% of the measured one in two of them, but three times too small in YFe₂, and in 29 crystals whose d ln m/d ln V was 1 or more, another meta-GGA found no magnetic order in half, and typically differed by a factor of two in the rest."}, "notes": ["The values leave out spin–orbit coupling.", "The remaining notes are on the crystal's structure and ground state.", "r²SCAN puts the magnetic metals Cr, Fe and Co too low in energy beside many of their compounds, so one that has been made can seem unstable, most of all where that element is among its competing phases.", "r²SCAN can give a metal moments that are too large, or that the real one lacks, and can choose the wrong order."], "caution": "Some of these results are doubtful; see the notes after them.", "structure": {"cell": {"a": 4.713, "b": 4.783, "c": 6.639}, "sites": [["W", "4e", 0, 0.25, 0.6243], ["Fe", "4c", 0.25, 0.25, 0.25], ["Co", "4a", 0, 0, 0]], "relaxed_in": "r²SCAN", "starting_structure": "a calculated one from the Alexandria database"}, "values": {"log_moment_slope_with_log_volume": 2.87, "hydrostatic_bulk_modulus_GPa": 174}, "ground_state": {"method": "r²SCAN", "program": "dft", "energy_above_hull_meV_per_atom": 254, "magnetic_order": "ferromagnetic"}, "notes_on_the_results": {"notes": ["With 2% less and more volume (steps of 0.02 in ln V), and the shape and atoms relaxed, in the same magnetic order, the pressure changes by +3.45 and −3.50 GPa, which is a bulk modulus of 174 GPa. Each 1% of volume changes a by 0.52%, b by 0.18% and c by 0.30%.", "The integral of the spin density's size, which is 1.57 μB per atom, changes by −6.18% when squeezed and by +5.29% when stretched, so d ln m/d ln V is 2.87. The net moment changes by −0.337 and +0.300 μB per formula unit.", "Its elastic constants give a hydrostatic bulk modulus of 184 GPa instead, so the modulus and any slopes are rough."]}, "run_times": {"this_property": ["r²SCAN relaxation in a fixed cell, 8 runs (6 atoms, 1,152 k-points, spin-polarised): from 26 s (1 step) to 34 s (3 steps) on 16 vCPUs (Intel Xeon), summing to 3.9 min."]}}